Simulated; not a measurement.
{"formula": "Fe2Pd3Pt2", "space_group": "C2/m", "property": "plasma frequency and Fermi velocity", "method": {"name": "r²SCAN", "program": "The DFT code and BoltzTraP2 26.3.1", "known_error": "In our tests on 28 metals, its plasma frequencies missed the measured ones by 13% in the median and were mostly too high, most of all in the magnets Fe and FeSn, at 1.7 and 2.6 times the measured."}, "notes": ["BoltzTraP2 interpolated the bands from 4193 irreducible k-points. The sums over the Fermi surface are at 300 K, without spin–orbit coupling. The plasma frequency is Drude's, unscreened. All electrons are taken to have one mean free path λ, which isn't calculated. Correlations that make electrons heavier are left out.", "These are the figures of the magnetic order that is given, and can change much with that order.", "The remaining notes are on the crystal's structure and ground state.", "r²SCAN puts the magnetic metals Cr, Fe and Co too low in energy beside many of their compounds, so one that has been made can seem unstable, most of all where that element is among its competing phases.", "r²SCAN can give a metal moments that are too large, or that the real one lacks, and can choose the wrong order."], "structure": {"cell": {"a": 8.479, "b": 3.907, "c": 6.256, "beta": 101.67}, "sites": [["Fe", "4i", 0.2925, 0, 0.8396], ["Pd", "2a", 0, 0, 0], ["Pd", "4i", 0.1395, 0, 0.4306], ["Pt", "4i", 0.4117, 0, 0.2579]], "relaxed_in": "r²SCAN", "starting_structure": "a calculated one from the Alexandria database"}, "values": {"plasma_frequency_eV": 4.3, "rms_fermi_velocity_1e5_m_per_s": 4.26, "resistivity_times_mean_free_path_1e-16_ohm_m2": 15.1, "lowest_plasma_frequency_eV": 4.06, "highest_plasma_frequency_eV": 4.69, "resistivity_times_mean_free_path_along_best_axis_1e-16_ohm_m2": 13.1, "resistivity_times_mean_free_path_along_worst_axis_1e-16_ohm_m2": 17.2, "spin_polarisation_of_current_percent": 55}, "ground_state": {"method": "r²SCAN", "program": "dft", "energy_above_hull_meV_per_atom": 10, "magnetic_order": "ferromagnetic"}, "notes_on_the_results": {"notes": ["The plasma frequency is 4.69 eV along a, 4.12 normal to the ab plane and 4.06 along b, with a root mean square of 4.30.", "The resistivity times λ is 13.1 × 10⁻¹⁶ Ω m² at 6° from [10−1], 15.4 along b and 17.2 at 23° from [101], with a harmonic mean of 15.1.", "The mean plasma frequency is 3.78 eV for the majority spin and 2.04 eV for the minority spin, which add in squares. In these sums the two spins have 0.10 and 0.46 states per eV and atom, with root-mean-square velocities of 8.81 and 2.24 × 10⁵ m/s. With one relaxation time, the current's spin polarisation is 55%, in favour of the majority spin."]}, "run_times": {"this_property": ["r²SCAN single point with band energies, 18 runs (7 atoms, 972 k-points, spin-polarised): from 25 s (bands at 218 k-points) to 33 s (bands at 320 k-points) on 16 vCPUs (AMD EPYC), summing to 8.2 min.", "BoltzTraP2, band interpolation and Boltzmann transport, 3 runs (7 atoms, 11 bands): from 18 s (218 irreducible k-points) to 26 s (1,543 irreducible k-points) on 4 vCPUs (AMD EPYC), summing to 64 s.", "BoltzTraP2, band interpolation and Boltzmann transport (7 atoms, 11 bands, 4,193 irreducible k-points): 98 s on 32 vCPUs (AMD EPYC).", "Together these used 3.1 vCPU-hours."]}}